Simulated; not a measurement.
{"formula": "GaAlO3", "space_group": "C2/m", "property": "point defect", "of": {"defect": "Mg on Ga's site"}, "method": {"name": "r²SCAN supercell at one k-point, searched from several starting structures in PBEsol, relaxed in VASP, given its energies by single points in our DFT code, corrected for its size, and set against HSE06's band edges, with VASP's changes of energy in a larger supercell of 190 atoms", "program": "VASP 6.6.1 for the supercells' structures, with our DFT code for their energies, our DFT code for the band edges and the permittivity, and pydefect 0.10.1 for the correction", "known_error": "Twenty-four acceptors' levels were 0.26 eV from measured ones on average, and mostly too deep, and localised holes were up to 0.8 eV too deep; formation energies were 0.5 eV off for Schottky and Frenkel pairs, nearly all in halides, and a like calculation of neutral oxygen vacancies was 0.8 eV off; those tests had no larger supercell, with which 21 acceptors' error fell from 0.22 to 0.16 eV. All those tests but the oxygen vacancies' had VASP's energies for the supercells, and not our DFT code's. The cells weren't relaxed again in our DFT code, which would usually change the energies only slightly. A capture's relaxation and emission peak are more sensitive to that."}, "notes": ["Charges from +1 to −1 were calculated, in a supercell of 100 atoms whose images lie 10.3 Å apart. There, at one mean-value k-point, away from Γ, VASP relaxed 17 defect structures with PBEsol, and then, with r²SCAN, the best at each charge that the defect held. A relaxation stops, often at its first step in the second functional, once it is predicted to gain under 4 meV more in the first or 8 meV in the second, and that gain is counted. One that runs out of steps may have up to 50 meV left. The size correction (after Kumagai and Oba) uses a static permittivity of 8.4 to 11.1 by axis.", "The remaining notes are on the crystal's structure and ground state.", "The gap in r²SCAN is typically 20 to 30% too narrow, by our tests."], "caution": "Some of these results are doubtful; see the notes after them.", "values": {"host_band_gap_eV": 5.14, "stable_charges": [0, -1], "further_charges_may_be_stable": true, "transition_levels": [{"charges": "0/-1", "above_valence_band_eV": 1.54, "below_conduction_band_eV": 3.59, "kind": "hole localised at the defect"}], "formation_energy_with_fermi_level_at_valence_band_top_eV": {"0": 2.26, "-1": 3.8}, "formation_energy_with_fermi_level_in_mid_gap_eV": 1.23, "growth_for_these_energies": {"favours_the_defect": "most", "chemical_potentials_from_elements_at_0_K_eV": {"Mg": -5.29, "Ga": -3.57}, "in_equilibrium_with": ["O₂ gas at 1000 K and 1 bar", "solid Al₂O₃ from the Materials Project", "solid Ga₂O₃ from the Materials Project", "solid MgGaAlO₄ from OQMD"]}, "unpaired_electrons": {"0": 1, "-1": 0}, "capture_of_a_carrier": {"charge_before": 0, "captures": "electron", "zero_phonon_line_eV": 3.59, "relaxation_energy_eV": 1.26, "mean_phonon_energy_meV": 70, "huang_rhys_factor": 18.1, "classical_barrier_to_nonradiative_capture_eV": 1.07, "emission_peak_if_radiative_eV": 2.33, "emission_width_at_300_K_eV": 0.75}}, "structure": {"cell": {"a": 12.003, "b": 2.954, "c": 5.724, "beta": 104.26}, "sites": [["Ga", "4i", 0.0915, 0, 0.2969], ["Al", "4i", 0.3399, 0, 0.1816], ["O", "4i", 0.1651, 0, 0.6174], ["O", "4i", 0.1751, 0, 0.0611], ["O", "4i", 0.4988, 0, 0.2409]], "relaxed_in": "r²SCAN", "starting_structure": "an ordered model of a disordered alloy, made by putting other elements into a structure from the Materials Project or the Crystallography Open Database and relaxing it with the learned potential PET-OMat"}, "ground_state": {"method": "r²SCAN", "program": "our DFT code", "energy_above_hull_meV_per_atom": 2, "magnetic_order": "none"}, "notes_on_the_results": {"notes": ["Aligned by the mean electrostatic potential, HSE06's valence-band top lies 0.88 eV below r²SCAN's, and its conduction-band bottom 0.28 eV above r²SCAN's, whose gap is 3.97 eV with the supercell's settings. Unless it is said below, a deep level stays put while those edges move, so its depth changes by that edge's shift.", "The formation energies and levels are from single points in our DFT code with r²SCAN, at the same k-point, on the structures that VASP relaxed: the perfect cell's and the defect's at charges of +1, 0 and −1, and also as the trapped hole distorts it. The elements' energies are our DFT code's too, as the chemical potentials are. The structures, the spins, the orbitals that decide which states count, the changes in the larger supercell and the relaxation that follows a capture are VASP's. So are r²SCAN's own gap and band edges above, and the energy by which the perfect crystal traps a carrier, which therefore compares only roughly with the energies here.", "With r²SCAN, VASP also relaxed the states that are stable or nearly so in a larger supercell, of 190 atoms whose images lie 13.1 Å apart, and corrected them likewise. That changed their energies by +0.02 eV at 0 with the hole trapped and −0.02 eV at −1. The results include those changes, while the structures, the relaxation that follows a capture and any other state's energy are the first cell's. Counting from the valence-band top, the first cell alone gave (0/−1) at 1.58 eV.", "At the level (0/−1) the hole is localised on a single O (one with 2 Al and 1 Mg neighbours). Its energy is taken from the orbital that it empties, in the distorted cell with that orbital filled, since r²SCAN would spread it out, and moves with the valence-band top from r²SCAN to HSE06. It isn't known whether the defect can turn positive, since no starting structure put a second hole into the first one's distortion.", "At a charge of −1, it has 4 O at 1.90 to 1.94 Å, where Ga had 4 O at 1.83 to 1.87 Å. At a charge of 0 the defect has the localised hole. 82% of its orbital is on one O. The O's 2 bonds to Al, of 1.82 Å, lengthen by 0.12 Å, and its bond to Mg, of 1.90 Å, lengthens by 0.08 Å.", "These energies put the crystal 2 meV per atom above its competing phases of other formulas, which is within the functional's error, so it is taken as level with them, which narrows the chemical potentials' range or fixes them.", "At a charge of 0 the defect can capture an electron from the conduction-band bottom, which frees 3.59 eV. The atoms then move, by 1.7 amu^½ Å in mass-weighted distance, and give 1.26 eV to phonons, so the emission peaks at 2.33 eV. Of that relaxation, 0.38 eV is the correction for the cell's size, mostly for the ions' polarisation beyond it. The motion and its forces are only those within the cell. By the forces that set off that motion, the phonons' mean energy is 70 meV, and so the Huang–Rhys factor is 18. That makes the band 0.70 eV wide at half its height in the cold, and 0.75 eV at 300 K. The two states' parabolas cross 1.1 eV up, which is the classical barrier to capture without light. Any error in HSE06's gap passes into these energies. Stiff modes rule the phonons' mean energy, so the Huang–Rhys factor is a lower bound. In our tests in GaN, this method's emission peaks were 0.15 to 0.9 eV too low.", "By this method a hole also traps itself in the perfect crystal, by 0.63 eV, so no more than the rest of its depth binds it to the defect.", "With the Fermi level at the valence-band top, the formation energy is 3.40 eV at a charge of +1. By these runs that charge is never stable, and in a larger cell the defect may not keep it.", "O₂ is taken as no richer than at 1000 K and 1 bar, and all else is at 0 K. With the Fermi level less than 1.33 eV below the conduction-band bottom its energy is below zero, so it would form until it had pushed the Fermi level back.", "Only the nearest neighbours are listed, so longer bonds may be left out. HSE06 often makes so wide a gap too narrow, by a few tenths of an eV or, in the widest, by over 2 eV, so levels may lie further from one edge or both than is given, and one just inside the true gap may be missed. The edges' error also passes into the formation energies of charged states, and of those with a shallow or localised carrier."]}, "run_times": {"this_property": ["Our DFT code, r²SCAN single point, 6 runs: from 6 s (10 atoms, 96 k-points) to 36 s (100 atoms, 1 k-point, spin-polarised) on 4 vCPUs, summing to 1.9 min.", "Our DFT code, HSE06 single point with band energies (10 atoms, 80 k-points, bands at 3 k-points): 32 s on 16 vCPUs (AMD EPYC).", "Our DFT code, r²SCAN single point with band energies, 2 runs (10 atoms, 200 k-points): 6 s (bands at 20 k-points) and 9 s (bands at 4 k-points) on 4 vCPUs.", "Our DFT code, r²SCAN DFPT Γ-point phonons, permittivity and Born charges with their ground state (10 atoms, 96 k-points, further k-points of its own for the field's response): 14 s on 16 vCPUs (AMD EPYC).", "pydefect, finite-size charge corrections, 28 runs: 2 to 4 s each on 4 vCPUs, summing to 82 s.", "Its runs, timed or not, include those on the perfect crystal, and any on an element, but not those behind its hull of competing phases."]}}